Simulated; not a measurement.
{"material": "amorphous SiO₂/largely crystalline HfO₂ with an oxide layer of 50% B and 50% Bi", "family": "dipole layers between amorphous silica and largely crystalline hafnia", "design": {"dopant": "Bi", "codopant": "B", "share": 50}, "added_cations_1e14_per_cm2": {"B": 3.63, "Bi": 3.63}, "method": "Learned potentials made this structure. NEP89 quenched the two films, and PET-MAD relaxed them, and then, with every mass set to 25 u, melted the middle of the stack at 5000 K, held it at 3200 K for 4.5 ps, cooled it to 1400 K in 9 ps and then to 100 K, and relaxed it. r²SCAN at 500 eV (PAW, Γ point, dipole correction) then relaxed it for up to 12 steps, towards 0.12 eV/Å. Atoms tagged 0 stayed where the potentials put them, and those tagged 2 moved as one body. The undoped stacks' and crystalline oxides' values were calculated beforehand in the DFT code, with the same PAW files. A threshold shift is the vacuum step of a blank, which is the same stack with a layer of HfO₂, less this stack's.", "check_against_measurements": "This method missed its check: for six elements, differences between mean shifts were 0.32 V off, where 0.25 was allowed and predicting no change gives 0.44. That supports a large change's direction, and not its size. The other quantities are unchecked. No measured shift was compared for B. No measured shift was compared for Bi.", "limits": "There is no silicon channel, gate metal or fixed charge, and the layer was put at the interface by hand. The potentials have no explicit long-range electrostatics. PET-MAD's energies favour large dipoles more than r²SCAN's do, so it probably exaggerates differences between layers. The slab's free faces can set its gap. The melt's height is fixed by an assumed volume for each oxide, which the added thickness mostly repeats.", "note": "This is one small glass. Its step scatters from glass to glass by 0.6 to 1.2 V, depending on the layer, so only the mean of many is a prediction. A state's shares are as the DFT code divides it among the atoms, and another division would give other shares.", "zero_of_the_shifts": "The blank only adds HfO₂ to HfO₂, which should shift nothing, yet its vacuum step lies 0.26 ± 0.05 V from that of the stack with no layer, for an unknown cause. So the zero of these shifts is unsure by about that much, and those from the blank were mostly more negative than the measured ones.", "threshold_shift_of_all_cells_V": {"mean": -0.601, "standard_error": 0.066, "cells": 128, "mean_from_the_stack_with_no_layer": -0.336}, "r2SCAN": {"vacuum_step_hafnia_less_silica_eV": -1.116, "slab_gap_eV": 3.721, "highest_filled_state_shares": {"O": 0.8, "Si": 0.02, "Hf": 0.01, "B": 0.01, "Bi": 0.16}, "lowest_empty_state_shares": {"O": 0.42, "Si": 0.02, "Hf": 0.03, "B": 0.01, "Bi": 0.52}, "threshold_shift_V": 0.382, "largest_force_left_eV_per_angstrom": 0.109, "dopants": {"B": {"effective_coordination_number": 2.97, "oxygen_bond_angstrom": 1.371, "share_of_its_oxygens_on_Si": 0.17, "share_of_its_oxygens_on_Hf": 0.67}, "Bi": {"effective_coordination_number": 3.85, "oxygen_bond_angstrom": 2.213, "share_of_its_oxygens_on_Si": 0.24, "share_of_its_oxygens_on_Hf": 0.65}}, "Si_O_Si_bridges": 43, "oxygens_on_one_Si": 10, "O_O_bonds": 0}, "structure_from_the_learned_potentials": {"cell_angstrom": [10.5, 10.5, 29.0], "elements": "O O Si O O O O O O O Si O O O Si Si O O Si Si O O Si Si O O Si O Si Si O Si Si Si Si Si O Si Si O Si O Si O O O O O Si O O O O O O Si O O O O O O O Si O O Si O O O O O O Hf Hf Hf O O O Hf O O O O O Hf O O O Hf Hf Hf O O O Hf O O O O O Hf O O O O O O O Hf O O O O Hf O Hf O O Hf Hf O O O Hf O O O O O Hf O Hf Hf Hf Hf O Hf O O O Hf O Hf O O O B B O Bi Bi Bi O O O B O O O B Bi O O", "tags": "10100010110100101111011010000011100011111111101011110000100000100001011122112221211122111112122221211212212122121111121221112222222111121112222111111111111111111111", "positions_angstrom": [[8.279, 8.761, 9.968], [10.096, 2.97, 6.047], [0.862, 9.984, 11.25], [10.276, 7.886, 8.17], [8.275, 9.634, 7.527], [0.673, 5.413, 7.289], [8.392, 4.841, 10.366], [6.567, 9.819, 5.382], [1.165, 6.402, 9.749], [0.902, 0.994, 11.843], [7.968, 6.648, 6.396], [5.312, 7.899, 12.108], [10.433, 0.871, 7.592], [6.603, 4.826, 8.388], [6.496, 7.27, 13.154], [10.237, 1.318, 6.037], [5.773, 1.975, 17.712], [9.048, 1.473, 13.405], [8.017, 1.691, 12.204], [2.345, 5.612, 10.538], [8.426, 7.992, 5.54], [2.88, 2.542, 11.167], [6.016, 4.194, 12.551], [3.906, 7.888, 7.946], [1.86, 5.441, 12.061], [9.047, 0.356, 5.412], [1.273, 0.52, 8.422], [5.052, 3.951, 6.566], [8.095, 9.594, 5.914], [8.754, 8.41, 8.479], [5.834, 4.269, 10.913], [4.956, 7.372, 10.59], [3.04, 2.829, 9.552], [2.573, 0.771, 5.883], [4.541, 2.48, 7.017], [5.128, 10.182, 6.047], [1.975, 9.039, 11.851], [1.38, 2.528, 11.841], [8.304, 9.255, 11.51], [7.818, 8.12, 12.593], [6.82, 5.148, 9.956], [4.38, 8.398, 9.448], [5.522, 2.532, 16.239], [2.717, 4.404, 9.492], [3.939, 5.57, 18.388], [2.347, 10.496, 7.318], [6.896, 2.812, 12.7], [4.578, 6.407, 7.797], [9.349, 3.524, 10.075], [0.268, 3.481, 10.961], [6.359, 6.687, 10.165], [8.567, 2.25, 10.715], [7.896, 7.128, 7.965], [5.435, 1.147, 6.729], [3.135, 2.264, 6.221], [9.962, 4.317, 7.009], [7.51, 0.153, 11.764], [4.354, 2.448, 8.624], [2.32, 7.533, 7.707], [6.473, 6.124, 6.039], [8.878, 5.3, 6.286], [1.109, 0.936, 5.202], [3.747, 6.349, 10.763], [0.96, 6.769, 8.182], [9.624, 3.639, 8.456], [4.681, 8.892, 6.932], [5.628, 5.337, 7.19], [1.812, 1.943, 8.967], [3.78, 10.468, 5.123], [9.913, 9.42, 11.733], [1.353, 3.184, 13.348], [0.966, 10.019, 9.629], [5.817, 5.654, 21.866], [7.072, 2.152, 23.448], [0.676, 5.81, 19.747], [8.693, 1.263, 18.784], [8.54, 5.656, 22.053], [5.818, 2.152, 21.866], [5.78, 0.403, 23.822], [0.294, 2.505, 16.33], [5.778, 7.409, 23.822], [5.182, 9.307, 18.218], [4.836, 1.478, 15.237], [2.045, 3.478, 16.264], [0.525, 3.904, 23.814], [9.656, 7.404, 22.341], [0.24, 8.284, 17.554], [9.776, 7.326, 20.21], [7.463, 5.243, 19.44], [5.368, 1.914, 19.629], [0.256, 9.034, 19.663], [7.074, 9.151, 23.448], [7.048, 0.511, 19.647], [3.292, 2.155, 22.062], [5.82, 9.149, 21.864], [9.654, 3.904, 22.34], [0.526, 0.404, 23.815], [3.38, 0.184, 13.896], [8.542, 9.153, 22.054], [4.869, 3.842, 20.175], [9.997, 0.513, 20.24], [4.404, 7.407, 22.352], [7.796, 2.924, 19.433], [8.221, 7.402, 23.871], [2.966, 3.904, 23.874], [1.732, 3.987, 19.843], [5.778, 3.906, 23.823], [1.353, 8.433, 14.912], [8.219, 3.904, 23.866], [1.817, 9.153, 23.448], [9.595, 4.332, 20.088], [0.524, 7.404, 23.815], [6.144, 6.956, 17.919], [3.106, 8.172, 17.429], [2.862, 4.04, 18.108], [1.429, 5.604, 14.837], [1.479, 1.844, 19.876], [0.568, 5.648, 21.858], [0.671, 0.811, 15.602], [1.818, 5.652, 23.446], [7.073, 5.654, 23.447], [1.875, 10.314, 19.451], [4.392, 0.26, 20.283], [0.249, 2.128, 18.333], [9.655, 0.405, 22.342], [3.29, 9.157, 22.062], [2.966, 0.405, 23.877], [3.29, 5.656, 22.06], [0.565, 2.152, 21.86], [8.221, 0.403, 23.869], [4.406, 0.405, 22.353], [9.309, 3.604, 15.492], [5.043, 7.832, 16.504], [3.459, 8.97, 19.303], [5.529, 5.751, 19.533], [4.406, 3.907, 22.351], [3.227, 2.166, 18.872], [3.299, 4.555, 14.87], [8.656, 1.819, 16.801], [0.567, 9.149, 21.86], [8.538, 2.153, 22.054], [1.819, 2.154, 23.446], [2.964, 7.404, 23.875], [1.718, 7.127, 16.411], [1.228, 5.603, 17.801], [1.809, 7.635, 19.785], [4.629, 9.59, 15.55], [9.595, 8.998, 17.202], [4.288, 0.251, 14.926], [6.073, 7.508, 14.678], [3.1, 8.627, 13.578], [0.206, 5.005, 13.259], [6.73, 8.878, 19.585], [6.945, 3.075, 15.632], [6.756, 5.652, 12.899], [9.076, 9.636, 18.345], [8.242, 2.848, 15.932], [4.499, 3.811, 16.352], [9.042, 9.135, 16.006], [3.639, 6.395, 15.664], [8.273, 4.208, 19.643], [10.096, 10.054, 14.379], [4.64, 4.2, 13.429], [4.662, 7.521, 20.25]]}, "structure_after_r2SCAN": {"cell_angstrom": [10.5, 10.5, 29.0], "elements": "O O Si O O O O O O O Si O O O Si Si O O Si Si O O Si Si O O Si O Si Si O Si Si Si Si Si O Si Si O Si O Si O O O O O Si O O O O O O Si O O O O O O O Si O O Si O O O O O O Hf Hf Hf O O O Hf O O O O O Hf O O O Hf Hf Hf O O O Hf O O O O O Hf O O O O O O O Hf O O O O Hf O Hf O O Hf Hf O O O Hf O O O O O Hf O Hf Hf Hf Hf O Hf O O O Hf O Hf O O O B B O Bi Bi Bi O O O B O O O B Bi O O", "tags": "10100010110100101111011010000011100011111111101011110000100000100001011122112221211122111112122221211212212122121111121221112222222111121112222111111111111111111111", "positions_angstrom": [[8.322, 8.787, 9.963], [10.096, 2.97, 6.047], [0.946, 9.989, 11.189], [10.276, 7.886, 8.17], [8.275, 9.634, 7.527], [0.673, 5.413, 7.289], [8.425, 4.847, 10.359], [6.567, 9.819, 5.382], [1.197, 6.384, 9.759], [0.87, 0.986, 11.838], [7.968, 6.648, 6.396], [5.417, 7.88, 12.061], [10.433, 0.871, 7.592], [6.603, 4.826, 8.388], [6.614, 7.176, 13.034], [10.237, 1.318, 6.037], [6.056, 2.595, 17.335], [9.131, 1.747, 13.326], [8.071, 1.715, 12.139], [2.39, 5.594, 10.551], [8.426, 7.992, 5.54], [2.84, 2.544, 11.19], [6.028, 4.134, 12.382], [3.906, 7.888, 7.946], [1.953, 5.34, 12.092], [9.047, 0.356, 5.412], [1.273, 0.52, 8.422], [5.052, 3.951, 6.566], [8.095, 9.594, 5.914], [8.754, 8.41, 8.479], [5.852, 4.222, 10.763], [4.999, 7.368, 10.553], [3.047, 2.814, 9.571], [2.573, 0.771, 5.883], [4.541, 2.48, 7.017], [5.128, 10.182, 6.047], [2.237, 9.211, 11.625], [1.337, 2.538, 11.86], [8.445, 9.19, 11.512], [7.956, 8.001, 12.516], [6.864, 5.158, 9.923], [4.411, 8.406, 9.434], [5.759, 2.882, 15.791], [2.748, 4.394, 9.496], [4.514, 5.917, 17.693], [2.347, 10.496, 7.318], [6.834, 2.722, 12.541], [4.578, 6.407, 7.797], [9.352, 3.516, 10.054], [0.255, 3.479, 10.958], [6.402, 6.692, 10.128], [8.57, 2.219, 10.622], [7.896, 7.128, 7.965], [5.435, 1.147, 6.729], [3.135, 2.264, 6.221], [9.962, 4.317, 7.009], [7.716, 0.102, 11.854], [4.354, 2.448, 8.624], [2.32, 7.533, 7.707], [6.473, 6.124, 6.039], [8.878, 5.3, 6.286], [1.109, 0.936, 5.202], [3.781, 6.362, 10.757], [0.96, 6.769, 8.182], [9.624, 3.639, 8.456], [4.681, 8.892, 6.932], [5.628, 5.337, 7.19], [1.819, 1.928, 8.986], [3.78, 10.468, 5.123], [10.075, 9.266, 11.712], [1.254, 3.216, 13.378], [0.892, 10.01, 9.58], [6.133, 5.993, 21.422], [7.388, 2.491, 23.003], [1.011, 6.15, 19.344], [8.962, 1.593, 18.287], [8.856, 5.995, 21.608], [6.134, 2.491, 21.421], [6.096, 0.742, 23.378], [0.513, 2.712, 15.781], [6.094, 7.748, 23.378], [5.388, 9.578, 17.782], [5.368, 1.535, 15.022], [2.208, 3.746, 15.942], [0.841, 4.243, 23.37], [9.972, 7.743, 21.896], [0.418, 8.454, 17.233], [10.084, 7.658, 19.791], [7.82, 5.564, 19.036], [5.594, 2.26, 19.187], [0.531, 9.388, 19.253], [7.39, 9.49, 23.003], [7.267, 0.88, 19.075], [3.608, 2.494, 21.618], [6.136, 9.488, 21.42], [9.971, 4.243, 21.895], [0.842, 0.742, 23.37], [3.666, 0.46, 13.757], [8.858, 9.492, 21.61], [5.107, 4.222, 19.71], [10.26, 0.867, 19.785], [4.72, 7.746, 21.908], [8.19, 3.255, 18.999], [8.538, 7.741, 23.426], [3.283, 4.243, 23.43], [2.091, 4.322, 19.401], [6.095, 4.245, 23.378], [1.446, 8.735, 14.548], [8.535, 4.243, 23.422], [2.133, 9.492, 23.003], [9.956, 4.664, 19.663], [0.841, 7.743, 23.37], [6.607, 7.376, 17.618], [3.292, 8.412, 17.023], [3.255, 4.408, 17.635], [1.263, 5.837, 14.617], [1.723, 2.226, 19.367], [0.884, 5.987, 21.414], [0.804, 0.878, 15.43], [2.134, 5.991, 23.002], [7.39, 5.993, 23.003], [2.136, 10.661, 18.968], [4.67, 0.581, 19.838], [0.481, 2.478, 17.831], [9.971, 0.744, 21.897], [3.606, 9.496, 21.617], [3.282, 0.744, 23.432], [3.607, 5.995, 21.616], [0.881, 2.491, 21.416], [8.537, 0.742, 23.425], [4.722, 0.744, 21.909], [9.532, 3.98, 15.022], [5.233, 7.903, 16.265], [3.702, 9.302, 18.888], [5.905, 6.079, 19.114], [4.722, 4.245, 21.906], [3.511, 2.498, 18.407], [3.193, 4.771, 14.379], [8.863, 2.184, 16.296], [0.883, 9.488, 21.415], [8.854, 2.492, 21.609], [2.135, 2.492, 23.002], [3.28, 7.743, 23.431], [1.849, 7.386, 16.017], [1.67, 5.902, 17.451], [2.103, 7.977, 19.402], [5.018, 9.649, 15.157], [9.746, 9.117, 16.892], [4.686, 0.393, 14.681], [6.263, 7.37, 14.567], [3.32, 8.909, 13.406], [0.019, 5.12, 13.145], [6.988, 9.217, 19.123], [7.154, 3.5, 15.164], [6.828, 5.562, 12.737], [9.329, 9.934, 17.949], [8.443, 3.213, 15.434], [4.587, 4.012, 15.772], [9.117, 9.078, 15.726], [3.622, 6.582, 15.169], [8.643, 4.533, 19.212], [10.151, 10.183, 14.21], [4.6, 4.204, 13.107], [4.938, 7.823, 19.803]]}, "run_times": ["melt and quench of 2 cells with the learned potential PET-MAD, 64 runs (164 atoms): 2,165 to 8,249 s each on 4 vCPUs (AMD EPYC, Intel Xeon).", "r²SCAN relaxation, 128 runs (164 atoms): 113 to 926 s each on 16 vCPUs (AMD EPYC, Intel Xeon).", "HSE06 single point, 4 runs (164 atoms): 850 to 1,168 s each on 16 vCPUs (Intel Xeon)."]}